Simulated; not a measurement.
{"formula": "KPuCl6", "space_group": "C2/m", "property": "electric field gradients and quadrupole couplings", "method": {"name": "r²SCAN+rVV10", "program": "dft", "known_error": "In our tests on 74 crystals, none a known magnet or with a U, 83 quadrupole couplings lay typically 10% from the measured ones, but small ones can be far off, and in four salts with nearly degenerate d orbitals Fe's Mössbauer splittings were mostly 1.6 to 3 times too large."}, "notes": ["The gradients are for atoms at rest. Vzz is the tensor's principal value of largest size. A coupling is the size of eQVzz/h, for the isotope's tabulated quadrupole moment Q (Stone, IAEA, INDC(NDS)-0833, 2021). A site's number counts its element's sites in the structure's order.", "Spin–orbit coupling is left out, which can move the gradients at and beside Pu. In our tests it moved some heavy elements' by next to nothing, and Bi's in Bi₂Se₃ by over half.", "The gradients are those of the magnetic state, whose order, uneven filling of the orbitals or slight distortion can give a site a gradient or an asymmetry that the structure's symmetry forbids. Where it makes a site's atoms differ, the largest is given. An NQR line leaves out the hyperfine field of that order, which would split it.", "The remaining notes are on the crystal's structure and ground state.", "A partly filled 5f shell has several states in r²SCAN, and a calculation can end in one that is up to 0.1 eV per atom above the lowest, with another gap and another ranking of the magnetic orders.", "r²SCAN puts the filled 5f levels of plutonium too high and the empty ones too low, so the real gap may be much wider than r²SCAN's, as it was by 1.5 to 2 eV in our tests of three dioxides.", "r²SCAN+rVV10 can choose the wrong magnetic order, or give one to a crystal that really has none."], "caution": "The crystal's structure or ground state is in some doubt; see the notes after the results.", "values": {"sites": {"K": {"Vzz_1e21_V_per_m2": -0.74, "asymmetry": 0.3, "isotope": "39K", "quadrupole_coupling_size_MHz": 1.09, "highest_NQR_line_MHz": 0.551}, "Pu": {"Vzz_1e21_V_per_m2": null}, "Cl1": {"Vzz_1e21_V_per_m2": 9.04, "asymmetry": 0.27, "Vzz_axis": "towards a neighbouring Pu", "isotope": "35Cl", "quadrupole_coupling_size_MHz": 17.8, "highest_NQR_line_MHz": 9.03}, "Cl2": {"Vzz_1e21_V_per_m2": 9.12, "asymmetry": 0.28, "Vzz_axis": "towards a neighbouring Pu", "isotope": "35Cl", "quadrupole_coupling_size_MHz": 18.0, "highest_NQR_line_MHz": 9.13}}}, "structure": {"cell": {"a": 7.865, "b": 9.978, "c": 6.195, "beta": 104.13}, "sites": [["K", "2a", 0, 0, 0], ["Pu", "2d", 0, 0.5, 0.5], ["Cl", "4i", 0.214, 0, 0.6104], ["Cl", "8j", 0.1216, 0.3245, 0.7852]], "relaxed_in": "r²SCAN+rVV10", "starting_structure": "a calculated one from the Alexandria database"}, "ground_state": {"method": "r²SCAN+rVV10", "program": "dft", "energy_above_hull_meV_per_atom": null, "magnetic_order": "antiferromagnetic"}, "notes_on_the_results": {"notes": ["In 10²¹ V/m², Vzz comes out as −2.45 (asymmetry 0.78) at Pu. That isn't given as a value, since the f shell may be partly filled, and this calculation can't be relied on for which of its orbitals are filled.", "By Löwdin's projections, Cl1's p orbital along the axis of Vzz holds 1.66 electrons, and the two across it 1.82 each on average; Cl2's p orbital along the axis of Vzz holds 1.65 electrons, and the two across it 1.82 each on average. These counts move charge from anions to cations, so they compare only between sites with like neighbours, and to about 0.03 electron. In our tests an imbalance of under 0.2 electron followed the gradient poorly.", "The remaining notes are on the crystal's structure and ground state.", "The crystal's relaxation moved far from the starting structure.", "The crystal's strongest bonds, judged by their lengths, formed layers before its relaxation, and now form a three-dimensional network.", "The ground state's moments on plutonium are the spins alone, without the orbital moments that spin–orbit coupling brings. The real moments on plutonium, and their order, may be quite different, or they may vanish.", "The gap can differ in other magnetic orders that lie close in energy.", "The f electrons can settle in several states here, and a plain start needn't reach the lowest. So after a first relaxation and search of the magnetic orders, the DFT code searched for it, on coarse settings and with no symmetry imposed. The r²SCAN+rVV10 structure and order were then found again, starting from that search's orbitals. A lower state may still exist, as in a larger cell. The crystal isn't compared with competing phases, since their orbitals weren't searched in that way. The ground state wasn't run with spin–orbit coupling."]}, "run_times": {"this_property": ["r²SCAN+rVV10 single point with electric field gradients (16 atoms, 80 k-points, spin-polarised): 4.2 min on 4 vCPUs (Intel Xeon).", "r²SCAN+rVV10 single point (16 atoms, 80 k-points, spin-polarised): 4.0 min on 4 vCPUs (Intel Xeon).", "Together these used 33 vCPU-minutes."]}}